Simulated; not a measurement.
{"formula": "CsCm2F8", "space_group": "C2/m", "property": "magnetic ground state among collinear orders", "method": {"name": "r²SCAN", "program": "dft", "known_error": "On compounds of Ce, Yb and the actinides in our tests, it told rightly whether a magnet has a net moment or is an antiferromagnet in 29 of 41, and gave moments to 30 of 43 that have no magnetic order."}, "notes": ["The moments are spins alone, and a site's is that within a sphere whose radius is about 0.4 of its atom's shortest bond.", "The values with spin–orbit coupling rest on a further run, with no atom moved and the spins started along c. All the others leave it out.", "The polarisation is averaged over about 0.1 eV.", "Nearly all the compounds of Cm from which the hull is built are copies of like elements' compounds, so a missing competing phase is likelier than usual.", "A partly filled 5f shell has several states in r²SCAN, and a calculation can end in one that is up to 0.1 eV per atom above the lowest, with another gap and another ranking of the magnetic orders.", "The moments on curium are the spins alone, without the orbital moment, which opposes the spin and is usually as large or larger. The real moments on curium, and their order, may be quite different, or they may vanish.", "r²SCAN can choose the wrong magnetic order in a metal."], "caution": "Some of these results are doubtful; see the notes after them.", "values": {"magnetic_order": "ferromagnetic", "kind_of_order_is_decided_in_this_method": false, "net_moment_μB_per_formula_unit": 13.0, "magnetisation_T": 0.85, "site_moments_μB": {"Cm": 6.04}, "spin_polarisation_at_fermi_level_percent": 100, "whole_band_gap_of_the_insulating_spin_eV": 5.43, "with_spin_orbit": {"sizes_of_spin_moments_μB": {"Cm": 5.82}, "net_spin_moment_μB_per_formula_unit": 12.63}, "without_it_on_the_same_k_points": {"sizes_of_spin_moments_μB": {"Cm": 6.04}, "net_spin_moment_μB_per_formula_unit": 13.0}, "list_of_orders": [{"order": "parallel spins", "energy_meV_per_magnetic_atom": 0}, {"order": "spins opposed in all of the Cm–Cm pairs at 3.88 Å, none at 3.96 Å and none at 4.47 Å", "energy_meV_per_magnetic_atom": 3.1}, {"order": "spins opposed in none of the Cm–Cm pairs at 3.88 Å, none at 3.96 Å and all at 4.47 Å", "energy_meV_per_magnetic_atom": 3.3}, {"order": "spins opposed in all of the Cm–Cm pairs at 3.88 Å, none at 3.96 Å and all at 4.47 Å", "energy_meV_per_magnetic_atom": 4.4}]}, "structure": {"cell": {"a": 7.134, "b": 11.196, "c": 4.471, "beta": 96.31}, "sites": [["Cs", "2a", 0, 0, 0], ["Cm", "4h", 0, 0.3265, 0.5], ["F", "4g", 0, 0.2793, 0], ["F", "4i", 0.4068, 0, 0.2497], ["F", "8j", 0.1884, 0.151, 0.5571]], "relaxed_in": "r²SCAN", "starting_structure": "a guess, made by putting other elements into another crystal's structure, with its cell estimated from like compounds, by learned potentials and a fit to DFT's volumes"}, "ground_state": {"method": "r²SCAN", "program": "dft", "energy_above_hull_meV_per_atom": 0}, "notes_on_the_results": {"notes": ["By their coarse meshes of k-points, the list's energies can be several meV off.", "The magnetic order is undecided, since the lowest states are too close to rank with confidence. One of them has opposed spins and no net moment, and the values are for another. The pairs that F bridges at over 140° are Cm–F–Cm at 4.47 Å (153°).", "This is the lowest state found from 13 collinear starts. The list's distances and energies, per Cm, are from rougher runs with fewer k-points, on the structure relaxed from parallel spins. With the full k-points, and relaxed only where that promised a gain, the best other state lies 3.1 meV per Cm higher. The list leaves out further states, from +8.6 up.", "The ground state's Fermi level lies about 0.2 eV below a gap of about 3.7 eV, with 1 hole between them for every 11 atoms. It is a half-metal, with its gap in the minority spin. r²SCAN puts the filled 5f levels of curium too high and the empty ones too low, which can close a gap, and then makes its magnetic order and spin polarisation unreliable. Such salts are usually insulators, so the real crystal may well have a gap."]}}